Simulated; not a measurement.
{"formula": "MgZn7Se8", "space_group": "F-43m", "property": "point defect", "of": {"defect": "Hf on Mg's site"}, "method": {"name": "DD-RSH-CAM supercell at one k-point, with the atoms relaxed from where r²SCAN left them after a search in PBEsol, and corrected for its size, with r²SCAN's changes of energy in a larger supercell of 128 atoms", "program": "VASP 6.6.1, with our DFT code for the band gap and the permittivities, and pydefect 0.10.1 for the correction", "known_error": "Only four levels of V to Ni in semiconductors were checked, which were 0.5 eV from measured ones on average and up to 1.2; those tests had no larger supercell, no relaxation in the hybrid and no 4d or 5d guest. This method failed a later check on impurities of many sorts, though it would have passed without the cases in Ge. It missed 6 of 24 measured levels, and we allowed at most a fifth. With each missed one put at a band edge, it was off by 19% of the gap on average, and a guess of mid-gap by 28%. That leaves out 82 more, which it hadn't settled or hadn't been run for. Of the 17 in hosts other than Ge it missed 3, and was off by 14%, against that guess's 25%."}, "notes": ["Where Hf has a partly filled d or f shell, its levels are less sure, since its starting structures and spins come from semilocal functionals, and a hybrid too can misplace such a shell.", "Each charge's spin was chosen at a k-point that splits degenerate levels, and in PBEsol unless another came close there, so a higher one may be the true one. Only the nearest neighbours are listed, so longer bonds may be left out.", "Spin–orbit coupling is left out, though it is strong in the 5d shell of Hf, so any level or spin that involves that shell is less sure.", "The remaining notes are on the crystal's structure and ground state.", "The gap in r²SCAN is typically 20 to 30% too narrow, by our tests."], "caution": "Some of these results are doubtful; see the notes after them.", "structure": {"cell": {"a": 11.402}, "sites": [["Mg", "4a", 0, 0, 0], ["Zn", "4b", 0.5, 0.5, 0.5], ["Zn", "24g", 0, 0.25, 0.25], ["Se", "16e", 0.128, 0.128, 0.128], ["Se", "16e", 0.6251, 0.6251, 0.6251]], "relaxed_in": "r²SCAN", "starting_structure": "an ordered model of a disordered alloy, made by putting other elements into a structure from the Materials Project or the Crystallography Open Database and relaxing it with the learned potential PET-OMat"}, "values": {"host_band_gap_eV": 3.17, "stable_charges": [2, 1, 0], "further_charges_may_be_stable": true, "transition_levels": [{"charges": "+2/+1", "above_valence_band_eV": 1.96, "below_conduction_band_eV": 1.2}, {"charges": "+1/0", "above_valence_band_eV": null, "below_conduction_band_eV": null}], "capture_of_a_carrier": {"charge_before": 1, "captures": "hole", "zero_phonon_line_eV": 1.96, "relaxation_energy_eV": 0.26, "mean_phonon_energy_meV": 29, "huang_rhys_factor": 8.7, "classical_barrier_to_nonradiative_capture_eV": 2.85, "emission_peak_if_radiative_eV": 1.71, "emission_width_at_300_K_eV": 0.28}}, "ground_state": {"method": "r²SCAN", "program": "our DFT code", "energy_above_hull_meV_per_atom": 9, "magnetic_order": "none"}, "notes_on_the_results": {"notes": ["Charges from +2 to −2 were calculated, in a supercell of 64 atoms whose images lie 11.4 Å apart. There, at one mean-value k-point, away from Γ, VASP relaxed 21 defect structures with PBEsol, and then, with r²SCAN, the best at each charge that the defect held. A relaxation stops, often at its first step in the second functional, once it is predicted to gain under 4 meV more in the first or 8 meV in the second, and that gain is counted. One that runs out of steps may have up to 50 meV left. The size correction (after Kumagai and Oba) uses a static permittivity of 9.1.", "VASP then relaxed the perfect cell and six of the defect's structures in DD-RSH-CAM, on the same lattice. The perfect cell's atoms moved by up to 0.01 Å, which gained 0.02 eV, and the defect's structures were given the same moves beforehand. The valence-band top is the perfect cell's highest level, moved by r²SCAN's step from its k-point to the true top, and the gap of 3.2 eV is DD-RSH-CAM's by our DFT code. DD-RSH-CAM's share of exact exchange falls from 100% at short range to 16% at long range, which is the inverse of the crystal's electronic permittivity, and is half way between at 0.4 Å.", "With r²SCAN, VASP also relaxed the states that are stable or nearly so in a larger supercell, of 128 atoms whose images lie 16.1 Å apart, and corrected them likewise. That changed their energies by +0.07 eV at +2, −0.04 eV at +1 and +0.04 eV at 0. DD-RSH-CAM wasn't run in that cell, and its energies at those charges are given the same changes. A still larger cell might move a level by up to as much again, either way.", "As the Fermi level rises through the gap, the defect's charge goes from +2 to +1, then 0. (+2/+1) lies 1.96 eV above the valence-band top and 1.20 eV below the conduction-band bottom. (+1/0) isn't settled: at a charge of 0, a further electron may well be held like the one before it, but this method can't show by how much. It isn't known whether the defect can turn negative.", "Counting from the valence-band top, the study from r²SCAN's energies, in HSE06's gap of 2.5 eV, has (+2/+1) at 1.72 eV; (+1/0) not settled. That puts (+2/+1) 0.77 eV below HSE06's conduction-band bottom. That study's energy at a charge of +1 isn't plain r²SCAN's, whose self-interaction tends to spread a carrier. The trapped electron's energy is taken from its orbital, as calculated in the same structure without that carrier.", "At a charge of +2, it has 4 Se at 2.49 Å, where Mg had 4 Se at 2.51 Å. At a charge of +1, with one unpaired electron and 84% of the atoms' spin on one Hf, it has 4 Se at 2.53 Å, where Mg had 4 Se at 2.51 Å.", "At a charge of 0 it can rearrange, but the best such structure that was found misses being stable by 0.41 eV where it comes nearest: it has 4 Se at 2.50 to 2.78 Å and 1 Zn at 2.74 Å, where Mg had 4 Se at 2.51 Å, and lies 0.5 Å off the site, and one Zn atom has moved 1.3 Å towards the defect's site.", "The defect's own relaxation in DD-RSH-CAM gained 0.11 eV at +2, 0.06 eV at +1, 0.17 eV at 0, 0.16 eV at −1 and 0.25 eV at −2. With self-interaction taken out, the study in r²SCAN traps an electron 0.77 eV from the conduction-band bottom, at a charge of +1. Methods can differ by half an eV or more on such a carrier, even on one structure.", "At a charge of +1 the defect can capture a hole from the valence-band top, which frees 1.96 eV. The atoms then move, by 1.4 amu^½ Å in mass-weighted distance, and give 0.26 eV to phonons, so the emission peaks at 1.71 eV. Of that relaxation, 0.10 eV is the correction for the cell's size, mostly for the ions' polarisation beyond it. The motion and its forces are only those within the cell. By the forces that set off that motion, the phonons' mean energy is 29 meV, and so the Huang–Rhys factor is 8.7. That makes the band 0.20 eV wide at half its height in the cold, and 0.28 eV at 300 K. The two states' parabolas cross 2.8 eV up, which is the classical barrier to capture without light. Any error in DD-RSH-CAM's gap passes into these energies. Stiff modes rule the phonons' mean energy, so the Huang–Rhys factor is a lower bound. This isn't the light of a transition within Hf's own d or f shells, which wasn't calculated. This hybrid's light wasn't checked against measurement.", "These further numbers aren't settled. By DD-RSH-CAM's own states, at +2, +1, 0, −1 and −2, (+1/0) lies 0.39 eV inside the conduction band.", "The functionals r²SCAN, HSE06 and DD-RSH-CAM agree that this defect can turn positive (a donor level), and that it is stable at a charge of +2, +1 and 0. A level counts here however deep it is, and needn't dope the crystal. Further charges may be stable in each. The one level that can be compared is (+2/+1): r²SCAN, HSE06 and DD-RSH-CAM put it 69%, 70% and 62% of the way up their gaps, and differ by 8% of the gap. Levels that aren't settled in r²SCAN, HSE06 or DD-RSH-CAM are left out of this comparison, and the functionals may differ more on those. These results aren't independent: each hybrid starts from r²SCAN's structures and spins and tries no other charge, and r²SCAN takes HSE06's band edges.", "Across a series of dopants on Mg's site in this crystal, r²SCAN and HSE06 agree on the trend of the levels that both give as values. Among 6 dopants, 12 pairs of those levels have the same charges and lie at least 5% of the gap apart in some functional, and both put 12 of these pairs in the same order. That leaves out any level that one of them doesn't settle, on which they may agree less. On whether a dopant can turn positive, negative, both or neither anywhere in the gap, they agree for 6 of the 6 whose stable charges both give. DD-RSH-CAM has too few of those levels to be compared."]}, "run_times": {"this_property": ["Our DFT code, r²SCAN DFPT permittivity and Born charges with their ground state (16 atoms, 4×4×4 k-mesh, further k-points of its own for the field's response): 29 s on 16 vCPUs (AMD EPYC).", "Our DFT code, RPA@r²SCAN dielectric matrix at one q-point with its ground state (16 atoms, 1 k-point, 1,546 empty bands, 150 eV screening cutoff): 25 s on 16 vCPUs (AMD EPYC).", "Our DFT code, DD-RSH-CAM single point (16 atoms, 3×3×3 k-mesh): 38 s on 16 vCPUs (AMD EPYC).", "Our DFT code, DD-RSH-CAM's screened stand-in single point with band energies (16 atoms, 3×3×3 k-mesh, bands at 1 k-point): 72 s on 16 vCPUs (AMD EPYC).", "Our DFT code, r²SCAN single point (16 atoms, 3×3×3 k-mesh): 11 s on 4 vCPUs (AMD EPYC).", "Our DFT code, HSE06 single point with band energies (16 atoms, 3×3×3 k-mesh, bands at 1 k-point): 47 s on 16 vCPUs (AMD EPYC).", "Our DFT code, r²SCAN single point with band energies (16 atoms, 4×4×4 k-mesh, bands at 4 k-points): 15 s on 4 vCPUs (AMD EPYC).", "Our DFT code, r²SCAN DFPT Γ-point phonons, permittivity and Born charges with their ground state (16 atoms, 4×4×4 k-mesh, further k-points of its own for the field's response): 81 s on 16 vCPUs (AMD EPYC).", "pydefect, finite-size charge corrections, 35 runs: 2 to 5 s each on 4 vCPUs (AMD EPYC), summing to 91 s.", "Its runs, timed or not, include those on the perfect crystal, and the semilocal search for the defect's structures."]}}